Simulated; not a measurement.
{"formula": "Ba2Cu2PuS5", "space_group": "C2/m", "property": "electric field gradients and quadrupole couplings", "method": {"name": "r²SCAN", "program": "dft", "known_error": "In our tests on 74 crystals, none a known magnet or with a U, 83 quadrupole couplings lay typically 10% from the measured ones, but small ones can be far off, and in four salts with nearly degenerate d orbitals Fe's Mössbauer splittings were mostly 1.6 to 3 times too large."}, "notes": ["The gradients are for atoms at rest. Vzz is the tensor's principal value of largest size. A coupling is the size of eQVzz/h, for the isotope's tabulated quadrupole moment Q (Stone, IAEA, INDC(NDS)-0833, 2021). A site's number counts its element's sites in the structure's order.", "Spin–orbit coupling is left out, which can move the gradients at and beside Pu. In our tests it moved some heavy elements' by next to nothing, and Bi's in Bi₂Se₃ by over half.", "The gradients are those of the magnetic state, whose order, uneven filling of the orbitals or slight distortion can give a site a gradient or an asymmetry that the structure's symmetry forbids. Where it makes a site's atoms differ, the largest is given. An NQR line leaves out the hyperfine field of that order, which would split it.", "The remaining notes are on the crystal's structure and ground state.", "A partly filled 5f shell has several states in r²SCAN, and a calculation can end in one that is up to 0.1 eV per atom above the lowest, with another gap and another ranking of the magnetic orders.", "r²SCAN puts the filled 5f levels of plutonium too high and the empty ones too low, so the real gap may be much wider than r²SCAN's.", "r²SCAN can choose the wrong magnetic order, or give one to a crystal that really has none."], "caution": "Some of these results are doubtful; see the notes after them.", "values": {"sites": {"Ba": {"Vzz_1e21_V_per_m2": -5.69, "asymmetry": 0.68, "isotope": "137Ba", "quadrupole_coupling_size_MHz": 32.5, "highest_NQR_line_MHz": 17.4}, "Cu": {"Vzz_1e21_V_per_m2": 2.0, "asymmetry": 0.43, "Vzz_axis": "towards a neighbouring S", "isotope": "63Cu", "quadrupole_coupling_size_MHz": 10.6, "highest_NQR_line_MHz": 5.47}, "Pu": {"Vzz_1e21_V_per_m2": null}, "S1": {"Vzz_1e21_V_per_m2": 8.17, "asymmetry": 0.29, "isotope": "33S", "quadrupole_coupling_size_MHz": 13.7, "highest_NQR_line_MHz": 6.94}, "S2": {"Vzz_1e21_V_per_m2": 4.56, "asymmetry": 0.51, "isotope": "33S", "quadrupole_coupling_size_MHz": 7.65, "highest_NQR_line_MHz": 3.99}, "S3": {"Vzz_1e21_V_per_m2": 3.7, "asymmetry": 0.38, "isotope": "33S", "quadrupole_coupling_size_MHz": 6.21, "highest_NQR_line_MHz": 3.18}}}, "structure": {"cell": {"a": 13.699, "b": 4.055, "c": 9.322, "beta": 115.87}, "sites": [["Ba", "4i", 0.1776, 0, 0.6987], ["Cu", "4i", 0.4488, 0, 0.7052], ["Pu", "2a", 0, 0, 0], ["S", "2d", 0, 0.5, 0.5], ["S", "4i", 0.1438, 0, 0.308], ["S", "4i", 0.3883, 0, 0.0656]], "relaxed_in": "r²SCAN", "starting_structure": "a guess, made by putting other elements into another crystal's structure, and relaxing or resizing it with learned potentials"}, "ground_state": {"method": "r²SCAN", "program": "dft", "energy_above_hull_meV_per_atom": 0, "magnetic_order": "antiferromagnetic"}, "notes_on_the_results": {"notes": ["In 10²¹ V/m², Vzz comes out as −16.3 (asymmetry 0.93) at Pu. That isn't given as a value, since the f shell may be partly filled, and this calculation can't be relied on for which of its orbitals are filled.", "By Löwdin's projections, Cu's d orbitals hold 9.72 electrons, and dxy + dx²−y² − (dxz + dyz)/2 − dz² is +0.03, with z along the axis of Vzz. These counts move charge from anions to cations, so they compare only between sites with like neighbours, and to about 0.03 electron. A positive imbalance makes Vzz more positive, but uneven p orbitals, which aren't counted, often outweigh it.", "Where the asymmetry is near 1, Vzz's sign and axis say little.", "The remaining notes are on the crystal's structure and ground state.", "The ground state's moments on plutonium are the spins alone, without the orbital moments that spin–orbit coupling brings. The real moments on plutonium, and their order, may be quite different, or they may vanish."]}, "run_times": {"this_property": ["r²SCAN single point with electric field gradients (20 atoms, 90 k-points, spin-polarised): 97 s on 16 vCPUs (Intel Xeon).", "r²SCAN single point (20 atoms, 90 k-points, spin-polarised): 1.9 min on 16 vCPUs (Intel Xeon).", "Together these used 55 vCPU-minutes."]}}